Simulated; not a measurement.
{"formula": "InBr2Cl", "space_group": "C2", "property": "band gap under pressure", "method": {"name": "r²SCAN+rVV10, from cells of slightly less and more volume with the shape and atoms relaxed, at 0 K", "program": "dft", "known_error": "In our tests of r²SCAN on nine mostly stiff crystals without moments, the gap's dE/d ln V was on average 1.0 eV from the measured one and its dE/dP 7 meV per GPa, though a soft crystal's error per GPa can be many times that."}, "notes": ["Its molecules, chains or layers are only weakly bound to one another, so the modulus, and any slope per GPa, is rough.", "The remaining notes are on the crystal's structure and ground state.", "The gap of a halide in r²SCAN+rVV10 is typically 25 to 35% too narrow, by our tests."], "caution": "Some of these results are doubtful; see the notes after them.", "structure": {"cell": {"a": 6.572, "b": 11.563, "c": 6.534, "beta": 108.16}, "sites": [["In", "2a", 0, 0, 0], ["In", "2a", 0, 0.3336, 0], ["Br", "4c", 0.232, 0.1653, 0.2519], ["Br", "4c", 0.2506, 0.3394, 0.748], ["Cl", "4c", 0.2466, 0.4878, 0.2276]], "relaxed_in": "r²SCAN+rVV10", "starting_structure": "a calculated one from the Open Quantum Materials Database"}, "values": {"gap_slope_with_pressure_meV_per_GPa": -49.5, "gap_slope_with_log_volume_eV": 0.76, "least_direct_gap_slope_with_log_volume_eV": 0.81, "hydrostatic_bulk_modulus_GPa": 15.3}, "ground_state": {"method": "r²SCAN+rVV10", "program": "dft", "energy_above_hull_meV_per_atom": 3, "band_gap_eV": 3.21, "magnetic_order": "none"}, "notes_on_the_results": {"notes": ["With 2% less and more volume (steps of 0.02 in ln V), and the shape and atoms relaxed, the pressure changes by +0.34 and −0.28 GPa, which is a bulk modulus of 15.3 GPa. Each 1% of volume changes a by 0.21%, b by 0.22% and c by 0.51%, and the angles too.", "The r²SCAN+rVV10 gap changes by −16 meV when squeezed and by +15 meV when stretched, so dE/d ln V is 0.76 eV and dE/dP is −49.5 meV per GPa.", "The least direct gap changes by −17 meV when squeezed and by +15 meV when stretched, so its dE/d ln V is 0.81 eV and its dE/dP is −52.6 meV per GPa.", "A slope of under 1 eV in the volume is within the method's error, so even its sign is unsure."]}, "run_times": {"this_property": ["r²SCAN+rVV10 relaxation in a fixed cell, 9 runs (8 atoms, 192 k-points): from 14 s (1 step) to 30 s (5 steps) on 16 vCPUs (Intel Xeon), summing to 3.2 min.", "r²SCAN+rVV10 single point with band energies, 3 runs (8 atoms, 36 k-points, bands at 58 k-points): 20 to 22 s each on 4 vCPUs (Intel Xeon), summing to 62 s.", "Together these used 56 vCPU-minutes."]}}